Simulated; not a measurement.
{"formula": "Ti3NbZn2", "space_group": "Cmmm", "property": "electric field gradients and quadrupole couplings", "method": {"name": "r²SCAN", "program": "our DFT code", "known_error": "In our tests on 74 crystals, none a known magnet or with a U, 83 quadrupole couplings lay typically 10% from the measured ones, but small ones can be far off, and in four salts with nearly degenerate d orbitals Fe's Mössbauer splittings were mostly 1.6 to 3 times too large."}, "notes": ["The gradients are for atoms at rest. Vzz is the tensor's principal value of largest size. A coupling is the size of eQVzz/h, for the isotope's tabulated quadrupole moment Q (Stone, IAEA, INDC(NDS)-0833, 2021). A site's number counts its element's sites in the structure's order.", "The gradients are those of the magnetic state, whose order, uneven filling of the orbitals or slight distortion can give a site a gradient or an asymmetry that the structure's symmetry forbids. Where it makes a site's atoms differ, the largest is given. An NQR line leaves out the hyperfine field of that order, which would split it."], "caution": "Some of these results are doubtful; see the notes after them.", "values": {"sites": {"Ti1": {"Vzz_1e21_V_per_m2": 1.2, "asymmetry": 0.54, "isotope": "49Ti", "quadrupole_coupling_size_MHz": 7.14, "highest_NQR_line_MHz": 1.48}, "Ti2": {"Vzz_1e21_V_per_m2": 0.74, "asymmetry": 0.67, "isotope": "49Ti", "quadrupole_coupling_size_MHz": 4.42, "highest_NQR_line_MHz": 0.901}, "Nb": {"Vzz_1e21_V_per_m2": -2.12, "asymmetry": 0.84, "Vzz_axis": "along b", "isotope": "93Nb", "quadrupole_coupling_size_MHz": 16.4, "highest_NQR_line_MHz": 2.57}, "Zn1": {"Vzz_1e21_V_per_m2": 3.04, "asymmetry": 0.02, "isotope": "67Zn", "quadrupole_coupling_size_MHz": 8.95, "highest_NQR_line_MHz": 2.69}, "Zn2": {"Vzz_1e21_V_per_m2": -0.57, "asymmetry": 0.79, "isotope": "67Zn", "quadrupole_coupling_size_MHz": 1.67, "highest_NQR_line_MHz": 0.458}, "Zn3": {"Vzz_1e21_V_per_m2": -3.09, "asymmetry": 0.01, "isotope": "67Zn", "quadrupole_coupling_size_MHz": 9.11, "highest_NQR_line_MHz": 2.73}}}, "structure": {"cell": {"a": 4.502, "b": 13.545, "c": 6.311}, "sites": [["Ti", "4k", 0, 0, 0.2509], ["Ti", "8n", 0, 0.3328, 0.2476], ["Nb", "4i", 0, 0.1618, 0], ["Zn", "2b", 0.5, 0, 0], ["Zn", "2c", 0.5, 0, 0.5], ["Zn", "4j", 0, 0.1672, 0.5]], "relaxed_in": "r²SCAN", "starting_structure": "a calculated one from the Alexandria database"}, "ground_state": {"method": "r²SCAN", "program": "our DFT code", "energy_above_hull_meV_per_atom": 47, "magnetic_order": "ferrimagnetic", "kind_of_order_is_decided_in_this_method": false}, "repeats": [{"of": "a calculation of field gradients", "report": ["Electric field gradients at Nb, by VASP in r²SCAN, for the crystal at rest. Vzz is the tensor's principal value of largest size, in 10²¹ V/m², and η its asymmetry. C_Q is the size of eQVzz/h, for ⁹³Nb, which has spin 9/2 and Q = −320 mb. Every atom is held where it was in our DFT code's calculation of the field gradients.", "Nb: Vzz = −2.25 along b and η = 0.83, so ⁹³Nb has C_Q = 17.4 MHz and its highest NQR line at 2.73 MHz.", "Vzz at other sites: Ti1 +1.31, Ti2 +0.76, Zn1 +2.73, Zn2 −0.55, Zn3 −2.80.", "In our tests in r²SCAN, gradients of over 10²¹ V/m² differed between the two codes by 2.5% in the median, and by 14% or more at one site in ten.", "The number of sites follows from the structure, which the repeat holds, so it isn't checked."]}], "notes_on_the_results": {"notes": ["By Löwdin's projections, Nb's d orbitals hold 4.84 electrons, and dxy + dx²−y² − (dxz + dyz)/2 − dz² is +0.04, with z along the axis of Vzz. These counts move charge from anions to cations, so they compare only between sites with like neighbours, and to about 0.03 electron. A positive imbalance makes Vzz more positive, but uneven p orbitals, which aren't counted, often outweigh it.", "At Ti1, Ti2, Zn1, Zn2 and Zn3, a coarser mesh of k-points may change the gradient by up to a quarter, or by 0.04 × 10²¹ V/m² where it is small.", "Where the asymmetry is near 1, Vzz's sign and axis say little.", "The remaining notes are on the crystal's structure and ground state.", "The magnetic order is undecided, since the lowest states are too close to rank with confidence. DFT often gives a metal weak moments that the real one lacks, so this one's may not be real."]}, "run_times": {"this_property": ["Our DFT code, r²SCAN single point with electric field gradients, 2 runs (12 atoms, spin-polarised): 55 s (480 k-points) and 71 s (960 k-points) on 16 vCPUs (AMD EPYC).", "Our DFT code, r²SCAN single point (12 atoms, 480 k-points, spin-polarised): 58 s on 16 vCPUs (AMD EPYC).", "Together these used 49 vCPU-minutes."]}}